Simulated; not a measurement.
{"formula": "GaF2", "space_group": "C2/c", "property": "refractive index and optical absorption", "method": {"name": "r²SCAN by independent particles, moved to HSE06's gap, without excitons, local fields, phonons or spin–orbit coupling", "program": "dft", "known_error": "In our tests on 54 crystals with direct gaps over 1.2 eV, it missed the refractive index measured below the gap by 3% on average, while Abbe numbers were about a quarter too high, and absorption near the edge was often only half the measured."}, "notes": ["The onsets share the error of HSE06's gap. In our tests on 31 oxides and halides of Zn, Cd, Ga, In, Ge, Sn or Sb, HSE06's gap was nearly always narrower than the measured one, by 0.55 eV on average.", "Coordinates of k are in the reciprocal axes of the conventional cell.", "The remaining notes are on the crystal's structure and ground state.", "The gap of a halide in r²SCAN is typically 25 to 35% too narrow, by our tests."], "values": {"refractive_index_at_long_wavelengths": 1.73, "electronic_permittivity": 2.98, "refractive_index_at_589_nm": 1.77, "refractive_index_at_589_nm_by_polarisation": {"perpendicular to the bc plane": 1.74, "along b": 1.77, "along c": 1.8}, "birefringence_at_long_wavelengths": 0.047, "birefringence_at_589_nm": 0.065, "abbe_number": 23, "onset_of_direct_absorption_at_1_per_μm_eV": 4.5, "onset_above_band_gap_eV": 0.83, "onset_of_direct_absorption_at_10_per_μm_eV": 5.03, "direct_absorption_at_589_nm_per_μm": 0, "efficiency_of_an_ideal_solar_cell_0.5_μm_thick_by_direct_absorption_percent": 0.0}, "structure": {"cell": {"a": 12.691, "b": 4.897, "c": 5.381, "beta": 106.69}, "sites": [["Ga", "4c", 0.25, 0.25, 0], ["Ga", "4e", 0, 0.2469, 0.25], ["F", "8f", 0.1085, 0.1079, 0.9306], ["F", "8f", 0.2063, 0.4526, 0.681]], "relaxed_in": "r²SCAN", "starting_structure": "a calculated one from the Alexandria database"}, "ground_state": {"method": "r²SCAN", "program": "dft", "energy_above_hull_meV_per_atom": 96, "magnetic_order": "none"}, "notes_on_the_results": {"notes": ["Every transition is moved up by 0.63 eV, which makes the least direct gap 3.67 eV, as in HSE06. That is also its band gap.", "The transition across r²SCAN's least direct gap, at the zone-boundary point k = (1, 0, 0), is forbidden or nearly so: its Kane energy 2|p|²/m is under 0.01 eV. The first transition at that point whose mean Kane energy is 1 eV or more lies 1.35 eV higher.", "Direct absorption that is under 1 per μm, but can still matter in a thick piece, begins at the least direct gap of 3.67 eV.", "Some polarisation reaches 1 per μm at 4.26 eV, and at 5.01 eV all of them do, a spread of 0.75 eV. The first polarisation lies along b and the last nearly perpendicular to the bc plane, 90° apart.", "Up to 11 eV, the mean ε₂, smoothed, has peaks of 4.4 at 5.3 eV, 3.8 at 7.4 eV and 1.8 at 9.1 eV."]}, "run_times": {"this_property": ["HSE06 single point (12 atoms, 32 k-points): 7 s on 16 vCPUs (AMD EPYC).", "r²SCAN single point with independent-particle optics, 2 runs (12 atoms, 120 k-points): 12 s (1 k-point for the optics, 20 empty bands) and 5.4 min (36 empty bands) on 4 vCPUs (AMD EPYC).", "Together these used 24 vCPU-minutes."]}}